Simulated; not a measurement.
{"title": "Infrared bands before and after a step. First ligand exchange, on α-quartz SiO₂(0001) with 9.7 geminal silanols per nm²: HfCl₄ binds at O–H and loses Cl as HCl", "sort": "first ligand exchange", "process": "Steps of this sort occur in a precursor's half-cycle of atomic layer deposition. These molecules and this surface are one of many combinations that were calculated for comparison, and need not be a working process.", "equation": "O–H* + HfCl₄ → O–HfCl₃* + HCl", "notation": "A star marks what is bound to the surface.", "surface": "α-quartz SiO₂(0001) with 9.7 geminal silanols per nm²", "molecules": ["HfCl₄, hafnium tetrachloride", "HCl, hydrogen chloride"], "series": [{"series": "on several surfaces: HfCl₄ binds at X–H and loses Cl as HCl", "what_changes": "the surface", "here": "α-quartz SiO₂(0001) with 9.7 geminal silanols per nm²"}, {"series": "on α-quartz SiO₂(0001) with 9.7 geminal silanols per nm²: MCl₄ binds at O–H and loses Cl as HCl", "what_changes": "the central atom M", "here": "Hf"}, {"series": "on α-quartz SiO₂(0001) with 9.7 geminal silanols per nm²: HfL₄ binds at O–H and loses L as HL", "what_changes": "the ligand L", "here": "Cl"}], "method": {"structures": "The slab was cut from the bulk crystal, with five planes of Si. Its lowest layers are held at the bulk's places, and their cut bonds are capped with OH. Its top was annealed with the learned potential PET-MAD-S 1.6, and r²SCAN+rVV10 then chose among several forms. The cell has r²SCAN+rVV10's own lattice constants. A learned potential (or in a few steps a rule) proposed the step's product, and r²SCAN+rVV10 in our DFT code relaxed it and the surface before the step. Lower forms may exist. The periodic cell is 12.88 by 12.88 Å at 120°, with about 10 Å of vacuum along z. For this record each method relaxed all but the 56 held atoms again, in that same cell, by our quasi-Newton optimiser on VASP's forces, to 0.015 eV/Å unless a doubt says otherwise.", "dft": "Plane-wave PAW DFT in VASP 6.6.1, with a cutoff of 520 eV, the Γ point alone, Gaussian smearing of 0.01 eV, a dipole correction, and no spin unless a note says so. A value is r²SCAN+rVV10's unless it names another method.", "vibrations": "Each method's force constants are from central differences of its forces, at ±0.03 Å, or ±0.015 Å for an H on C, N, O, F or another H. Only the atoms whose positions are listed move: the added and the reacting groups, some other groups whose bond to H the step stretches, shortens or turns, and some of the atoms that hold them. The others are held in place, and atoms that a translation of the slab relates share their constants.", "bands": "A band gathers nearby modes with one assignment, and gives their summed intensity and their mean wavenumber, weighted by the intensities of r²SCAN+rVV10's modes. Another method's modes, and those with every moving H replaced by D, are matched by overlap, and left out where that is poor. Modes under 300 cm⁻¹ aren't given, nor the slab's own, nor most that are dark because like groups move out of phase. A band's coupling is the kinetic energy that the held neighbours would have as free masses, as a share of its own. It's stated from 4%, where the band is less sure, and the band is left out from 8%, or from 30% for a ligand's own motion. Some that are given still lie among the slab's own phonons, and would mix with them.", "assignments": "Our code makes the assignments, by each bond's share of the potential energy and the bends' kinetic energies. Shares are rough for bends, and for bonds in a ring or a bridge, so a name with a share under half is unsure too. “On” lists a group's bonded neighbours, and a dash says nothing of a bond's order. Symmetric and antisymmetric compare a bridge's bonds to like atoms, and otherwise the like bonds of the atom that is named first. A skeletal bend changes the directions of the named atom's bonds to heavy atoms. Its share is scaled down above 1100 cm⁻¹, where such motion is mostly recoil. A group is called hydrogen-bonded if its H points towards a C, N, O or F within 2.2 Å, and weakly so within 2.6 Å. Those limits are 2.3 and 2.9 Å for a heavier chalcogen or halogen, and 1.8 and 2.05 Å for a hydride. A force constant is the Cartesian one between the bond's two atoms, along the bond, and not a valence one.", "intensities": "An intensity is the usual double-harmonic one, per mole of cells, for only the named directions of the field. The normal one is from the slope of the whole cell's dipole, so it includes the slab's screening, and is that for a field in the vacuum. That slope is found from the forces in fields of ±0.1 V/Å in PBEsol, and otherwise from the displacements. The in-plane one sums both directions, from PBEsol's Born charges by perturbation theory, with no dipole correction. These are rough on so few k-points, and what their sum misses zero by is taken off the slab's own heavy atoms. ", "anharmonicity": "“With anharmonicity” is an estimate for stretches of H, which takes each bond as a Morse oscillator whose exponent is from DFT's forces at ±0.06 Å, with one exponent for all of a carbon's H. It's rough for hydrogen-bonded groups."}, "known_errors": ["Against 27 measured bands of groups on oxides and nitrides, mostly as powders or films, r²SCAN+rVV10's wavenumbers (with anharmonicity for stretches of H, and otherwise harmonic) are a median 1.5% off, or 27 cm⁻¹, with 11 too high. 25 are within 6%, and the worst is 9% off. Of 24 differences of 20 cm⁻¹ or more between like bands, 19 have the right sign, and their median error is 60%. 2 more measured bands couldn't be matched with a calculated one. 1 hadn't finished, and couldn't turn the verdict. That missed our marks, which were a median of 2.5%, nine in ten within 6%, four signs in five, and differences to 50%.", "Intensities weren't checked on surfaces. In 21 measured bands of 8 small gases, r²SCAN+rVV10's are a median 18% off, and lie between 0.7 and 1.6 times the measured ones, which are themselves unsure by 10 to 20%.", "The former's intensities of over 10 km/mol changed by a median of under 1% (at most 87%).", "The former's intensities of over 10 km/mol changed by a median 3% (at most 25%).", "Wavenumbers are unscaled, and are for this one structure at rest, with its periodic images moving in phase. Overtones, Fermi resonances, line widths, temperature, other conformers and sites, and coupling to groups that are held are all left out."], "before_the_step": {"moving_atoms": "Si₄H₆O₆", "modes_given": "18 of 48", "bands": [{"assignment": "O–H stretch of hydrogen-bonded OH on Si", "at": "O123 O126", "modes": 2, "harmonic_per_cm": {"r²SCAN+rVV10": 3568, "rev-vdW-DF2": 3412, "PBEsol": 3387}, "with_anharmonicity_per_cm": 3349, "harmonic_with_D_per_cm": 2600, "normal_intensity_km_per_mol": {"r²SCAN+rVV10": 0.0, "rev-vdW-DF2": 0.0, "PBEsol": 0.0}, "bond_Å": {"r²SCAN+rVV10": 0.975, "rev-vdW-DF2": 0.988, "PBEsol": 0.991}, "force_constant_eV_per_Å2": 44.0, "hydrogen_bond": "2.03 Å from H to O"}, {"assignment": "O–H stretch of hydrogen-bonded OH on Si", "at": "O136 O137 O138 O139", "modes": 4, "harmonic_per_cm": {"r²SCAN+rVV10": 3419, "rev-vdW-DF2": 3258, "PBEsol": 3155}, "range_per_cm": [3418, 3445], "with_anharmonicity_per_cm": 3171, "harmonic_with_D_per_cm": 2496, "bond_Å": {"r²SCAN+rVV10": 0.979, "rev-vdW-DF2": 0.993, "PBEsol": 1.0}, "force_constant_eV_per_Å2": 41.3, "hydrogen_bond": "1.80 Å from H to O"}, {"assignment": "bend of OH on Si", "at": "O123 O126 O136 O137 O138 O139", "share_percent": 76, "mixed_with": "antisymmetric Si–O stretch of OH on Si (9%)", "modes": 6, "harmonic_per_cm": {"r²SCAN+rVV10": 1040, "rev-vdW-DF2": 1038, "PBEsol": 1053}, "range_per_cm": [1000, 1081], "by_field_per_cm": {"normal": 1035, "in_plane": 1041}, "harmonic_with_D_per_cm": 782}, {"assignment": "antisymmetric Si–O stretch of OH on Si", "at": "O123 O126 O136 O139", "share_percent": 62, "mixed_with": "bend of OH on Si (17%)", "modes": 2, "harmonic_per_cm": {"r²SCAN+rVV10": 960, "rev-vdW-DF2": 934, "PBEsol": 948}, "range_per_cm": [951, 961], "harmonic_with_D_per_cm": 967, "bond_Å": {"r²SCAN+rVV10": 1.624, "rev-vdW-DF2": 1.637, "PBEsol": 1.633}, "force_constant_eV_per_Å2": 26.6}, {"assignment": "Si–O stretch of OH on Si", "at": "O137 O138", "share_percent": 71, "modes": 2, "harmonic_per_cm": {"r²SCAN+rVV10": 938, "rev-vdW-DF2": 912, "PBEsol": 927}, "range_per_cm": [937, 947], "harmonic_with_D_per_cm": 942, "bond_Å": {"r²SCAN+rVV10": 1.618, "rev-vdW-DF2": 1.631, "PBEsol": 1.626}, "force_constant_eV_per_Å2": 27.4}, {"assignment": "symmetric Si–O stretch of OH on Si", "at": "O123 O126 O139", "coupling_percent": 6, "modes": 2, "harmonic_per_cm": {"r²SCAN+rVV10": 885, "rev-vdW-DF2": 855, "PBEsol": 861}, "range_per_cm": [874, 885], "harmonic_with_D_per_cm": 882, "bond_Å": {"r²SCAN+rVV10": 1.632, "rev-vdW-DF2": 1.646, "PBEsol": 1.644}, "force_constant_eV_per_Å2": 25.4}], "strongest_left_out_for_their_coupling": ["torsion of OH on Si", "skeletal bend at Si on four O"], "agreement": "rev-vdW-DF2's wavenumbers lie a mean 3.0% below r²SCAN+rVV10's, and it agrees on the order of 7 of 7 pairs of bands 20 to 200 cm⁻¹ apart. PBEsol's wavenumbers lie a mean 2.8% below r²SCAN+rVV10's, and it agrees on the order of 7 of 7 pairs of bands 20 to 200 cm⁻¹ apart."}, "after_the_step": {"moving_atoms": "HfSi₄H₅O₆Cl₃", "modes_given": "19 of 57", "bands": [{"assignment": "O–H stretch of weakly hydrogen-bonded OH on Si", "at": "O126", "modes": 1, "harmonic_per_cm": {"r²SCAN+rVV10": 3738, "rev-vdW-DF2": 3609, "PBEsol": 3597}, "with_anharmonicity_per_cm": 3543, "harmonic_with_D_per_cm": 2723, "bond_Å": {"r²SCAN+rVV10": 0.965, "rev-vdW-DF2": 0.976, "PBEsol": 0.978}, "force_constant_eV_per_Å2": 47.8, "hydrogen_bond": "2.69 Å from H to Cl"}, {"assignment": "O–H stretch of hydrogen-bonded OH on Si", "at": "O136 O138 O139", "modes": 3, "harmonic_per_cm": {"r²SCAN+rVV10": 3348, "rev-vdW-DF2": 3188, "PBEsol": 3066}, "range_per_cm": [3345, 3365], "with_anharmonicity_per_cm": 3085, "harmonic_with_D_per_cm": 2445, "bond_Å": {"r²SCAN+rVV10": 0.983, "rev-vdW-DF2": 0.997, "PBEsol": 1.005}, "force_constant_eV_per_Å2": 39.5, "hydrogen_bond": "1.74 Å from H to O"}, {"assignment": "O–H stretch of hydrogen-bonded OH on Hf and Si", "at": "O123", "modes": 1, "harmonic_per_cm": {"r²SCAN+rVV10": 3271, "rev-vdW-DF2": 3106, "PBEsol": 3020}, "with_anharmonicity_per_cm": 3011, "harmonic_with_D_per_cm": 2386, "bond_Å": {"r²SCAN+rVV10": 0.991, "rev-vdW-DF2": 1.005, "PBEsol": 1.011}, "force_constant_eV_per_Å2": 37.4, "hydrogen_bond": "1.87 Å from H to O"}, {"assignment": "bend of OH on Hf and Si", "at": "O123", "modes": 1, "harmonic_per_cm": {"r²SCAN+rVV10": 1187, "rev-vdW-DF2": 1170, "PBEsol": 1173}, "harmonic_with_D_per_cm": 900}, {"assignment": "bend of OH on Si", "at": "O136 O138 O139", "share_percent": 69, "modes": 3, "harmonic_per_cm": {"r²SCAN+rVV10": 1049, "rev-vdW-DF2": 1047, "PBEsol": 1076}, "range_per_cm": [1045, 1061], "by_field_per_cm": {"normal": 1045, "in_plane": 1050}, "harmonic_with_D_per_cm": 768}, {"assignment": "Si–O stretch of O on Hf and Si", "at": "O137", "share_percent": 66, "mixed_with": "Hf–O stretch of O on Hf and Si (20%)", "modes": 1, "harmonic_per_cm": {"r²SCAN+rVV10": 1033, "rev-vdW-DF2": 1003, "PBEsol": 1025}, "harmonic_with_D_per_cm": 1035, "bond_Å": {"r²SCAN+rVV10": 1.61, "rev-vdW-DF2": 1.621, "PBEsol": 1.615}, "force_constant_eV_per_Å2": 25.6}, {"assignment": "Si–O stretch of OH on Si", "at": "O136 O138", "share_percent": 50, "mixed_with": "antisymmetric Si–O stretch of OH on Si (27%)", "modes": 3, "harmonic_per_cm": {"r²SCAN+rVV10": 958, "rev-vdW-DF2": 932, "PBEsol": 949}, "range_per_cm": [953, 970], "harmonic_with_D_per_cm": 961, "bond_Å": {"r²SCAN+rVV10": 1.611, "rev-vdW-DF2": 1.624, "PBEsol": 1.619}, "force_constant_eV_per_Å2": 28.5}, {"assignment": "Si–O stretch of OH on Si", "at": "O126", "share_percent": 48, "mixed_with": "bend of OH on Si (26%); motion of the slab's own bonds (16%)", "coupling_percent": 6, "modes": 1, "harmonic_per_cm": {"r²SCAN+rVV10": 911, "rev-vdW-DF2": 887, "PBEsol": 891}, "bond_Å": {"r²SCAN+rVV10": 1.636, "rev-vdW-DF2": 1.651, "PBEsol": 1.65}, "force_constant_eV_per_Å2": 24.9}, {"assignment": "bend of OH on Si", "at": "O126", "share_percent": 43, "mixed_with": "symmetric Si–O stretch of OH on Si (43%)", "coupling_percent": 4, "modes": 1, "harmonic_per_cm": {"r²SCAN+rVV10": 857, "rev-vdW-DF2": 836, "PBEsol": 851}}, {"assignment": "Si–O stretch of OH on Hf and Si", "at": "O123", "coupling_percent": 4, "modes": 1, "harmonic_per_cm": {"r²SCAN+rVV10": 822, "rev-vdW-DF2": 794, "PBEsol": 803}, "harmonic_with_D_per_cm": 812, "bond_Å": {"r²SCAN+rVV10": 1.674, "rev-vdW-DF2": 1.686, "PBEsol": 1.682}, "force_constant_eV_per_Å2": 18.5}, {"assignment": "antisymmetric Hf–Cl stretch of Cl on Hf", "at": "Cl151 Cl152", "share_percent": 59, "coupling_percent": 18, "modes": 2, "harmonic_per_cm": {"r²SCAN+rVV10": 368, "rev-vdW-DF2": 360, "PBEsol": 369}, "range_per_cm": [342, 373], "by_field_per_cm": {"normal": 350, "in_plane": 370}, "harmonic_with_D_per_cm": 367, "bond_Å": {"r²SCAN+rVV10": 2.345, "rev-vdW-DF2": 2.351, "PBEsol": 2.337}, "force_constant_eV_per_Å2": 13.1}, {"assignment": "symmetric Hf–Cl stretch of Cl on Hf", "at": "Cl151", "coupling_percent": 12, "modes": 1, "harmonic_per_cm": {"r²SCAN+rVV10": 359, "rev-vdW-DF2": 351, "PBEsol": 356}, "harmonic_with_D_per_cm": 360, "bond_Å": {"r²SCAN+rVV10": 2.358, "rev-vdW-DF2": 2.364, "PBEsol": 2.35}, "force_constant_eV_per_Å2": 11.7}], "strongest_left_out_for_their_coupling": ["torsion of OH on Si", "skeletal bend at Si on four O", "bend of OH on Hf and Si", "Hf–Cl stretch of Cl on Hf", "Hf–O stretch of O on Hf and Si", "Hf–O stretch of OH on Hf and Si"], "agreement": "rev-vdW-DF2's wavenumbers lie a mean 2.8% below r²SCAN+rVV10's, and it agrees on the order of 15 of 15 pairs of bands 20 to 200 cm⁻¹ apart. PBEsol's wavenumbers lie a mean 2.2% below r²SCAN+rVV10's, and it agrees on the order of 15 of 15 pairs of bands 20 to 200 cm⁻¹ apart.", "positions_Å": "Si88 6.18 2.37 13.02; Si89 5.14 7.28 12.99; Si90 10.79 0.86 13.04; Si91 9.93 5.61 13.10; O123 5.21 3.15 14.14; O126 9.19 6.55 14.22; H133 8.80 6.13 15.00; O136 6.93 1.10 13.66; O137 5.58 5.91 13.70; O138 11.55 -0.38 13.74; O139 10.68 4.33 13.74; H143 6.51 0.24 13.88; H144 4.24 3.02 14.00; H145 11.12 -1.25 13.94; H146 10.26 3.47 13.95; Hf148 5.74 4.98 15.37; Cl150 7.76 3.77 15.74; Cl151 6.49 6.84 16.60; Cl152 3.68 4.61 16.40"}, "difference_spectrum": {"about": "r²SCAN+rVV10's harmonic spectrum of the moving groups alone, after the step less before, for a field along the normal, with Gaussian lines 20 cm⁻¹ wide at half height. These are its largest peaks above 1130 cm⁻¹ that come from the bands given, each as the km/mol of one line of the same height. A band that only shifts makes a loss beside a gain, though one of the two can be too low or too weak to be listed. Gases aren't included. Nor are any groups that were held, whose intensities can change by as much or more, as an adsorbate screens or turns them.", "peaks": [{"per_cm": 3738, "mostly": "O–H stretch of weakly hydrogen-bonded OH on Si"}, {"per_cm": 3418, "mostly": "O–H stretch of hydrogen-bonded OH on Si"}, {"per_cm": 3345, "mostly": "O–H stretch of hydrogen-bonded OH on Si"}, {"per_cm": 3271, "mostly": "O–H stretch of hydrogen-bonded OH on Hf and Si"}, {"per_cm": 1187, "mostly": "bend of OH on Hf and Si"}], "held_groups": "By PBEsol's forces in fields of ±0.1 V/Å, and with each bond as a local mode, the held bonds' stretches' summed normal intensity goes from 9 to 28 km/mol for 8 O–H."}, "run_times": ["r²SCAN+rVV10 relaxation in VASP, after a rough warm-up in PBEsol, 2 runs (147 to 150 atoms): 834 to 1,307 s each on 32 vCPUs (AMD EPYC).", "r²SCAN+rVV10 force constants and dipole derivatives by finite differences in VASP, after a rough warm-up in PBEsol, 8 runs (147 to 150 atoms): 1,127 to 10,913 s each on 32 vCPUs (AMD EPYC, Intel Xeon).", "rev-vdW-DF2 relaxation in VASP, after a rough warm-up in PBEsol, 2 runs (147 to 150 atoms): 1,467 to 2,446 s each on 16 vCPUs (AMD EPYC, Intel Xeon).", "rev-vdW-DF2 force constants and dipole derivatives by finite differences in VASP, after a rough warm-up in PBEsol, 6 runs (147 to 150 atoms): 1,254 to 11,445 s each on 16 vCPUs (AMD EPYC).", "PBEsol relaxation in VASP, after a rough warm-up in PBEsol, 2 runs (147 to 150 atoms): 715 to 1,797 s each on 16 vCPUs (AMD EPYC).", "PBEsol force constants and dipole derivatives by finite differences in VASP, after a rough warm-up in PBEsol, 6 runs (147 to 150 atoms): 802 to 4,930 s each on 16 vCPUs (AMD EPYC).", "PBEsol Born charges by perturbation theory in VASP, after a rough warm-up in PBEsol, 2 runs (147 to 150 atoms): 6,354 to 6,487 s each on 16 vCPUs (AMD EPYC).", "PBEsol forces in two fields along the normal in VASP, after a rough warm-up in PBEsol, 2 runs (147 to 150 atoms): 425 to 660 s each on 16 vCPUs (AMD EPYC)."]}